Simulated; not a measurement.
{"material": "amorphous Si₀.₇Zr₀.₃O₁.₄₅N₀.₃₆ on monolayer WSe₂", "family": "amorphous insulators on monolayer channels", "design": {"channel": "WSe2", "host": "Si", "guest": "Zr", "share": 0.3, "nitrogen": 0.2}, "what": "one cell of amorphous Si₀.₇Zr₀.₃O₁.₄₅N₀.₃₆", "formula": "Zr12N14O59Si28", "method": "Quenched from the melt with the learned potential PET-MAD, which also gave the vibrations, and relaxed with its cell in r²SCAN (our DFT code). The gap with vibrations is from one snapshot, so its difference from the gap at rest is noisy. A gap is at Γ. It passes over one filled level for every 20 anions, and up to as many empty ones that are spread over fewer than ten atoms. The optical permittivity is from r²SCAN in VASP.", "check_against_measurements": {"summary": "This method failed its check, against 20 barriers for holes by photoemission on MoS₂ and WS₂ of one or more layers. A change of insulator was 1.31 eV off (root mean square), where 0.5 was allowed and predicting no change gives 1.28. The values were 1.0 eV off, and the worst, one each of TiO₂ and ZnO, 2.5 eV. Three changes of channel on silica were 0.95 eV off, against 0.57. Six conduction edges by internal photoemission were from 0.4 eV too low to 1.4 eV too high. These figures are from before hydrogen was tethered to the anions in the melt. The channel's gap, which the barrier for electrons subtracts, is unchecked, as are the density, the permittivity and the bonds.", "properties": {}}, "caveats": ["By our own rule, a cell is partly crystallised if its cations' strongest Bragg peak is over half a perfect crystal's. Glassy ones have 0.15 to 0.4 of it, and some lie between.", "The hybrid's gaps of these glasses can miss those of real films by about 2 eV either way. Silica's is 9.9 eV against a measured 8.9 (Afanas'ev and Stesmans, 2000)."], "quench_ps": 13.8, "partly_crystallised": false, "density_g_cm3": 3.177, "optical_permittivity_zz": 3.098, "gap_ev": {"r2scan": 4.037, "hse06": 4.928, "dielectric_dependent_pbe0": 6.362, "dielectric_dependent_pbe0_with_vibrations": 6.081}, "cations": {"Si": {"anions_around": 4.0, "median_bond_angstrom": 1.639}, "Zr": {"anions_around": 6.0, "median_bond_angstrom": 2.163}}, "largest_force_left_ev_angstrom": 0.043, "structure_from_learned_potential": {"lattice_angstrom": [[11.684, 0.0, 0.0], [0.0, 11.684, 0.0], [0.0, 0.0, 11.684]], "sites_fractional": [["O", 0.8064, 0.8686, 0.6248], ["Si", 0.1448, 0.174, 0.6878], ["Si", 0.7299, 0.7893, 0.3047], ["O", 0.0221, 0.6213, 0.1516], ["O", 0.4027, 0.1076, 0.942], ["O", 0.3019, 0.0294, 0.5312], ["Zr", 0.3702, 0.8211, 0.8249], ["Zr", 0.1048, 0.9571, 0.7813], ["O", 0.4276, 0.5676, 0.2442], ["Si", 0.222, 0.7097, 0.6379], ["O", 0.4926, 0.9067, 0.475], ["O", 0.2041, 0.8187, 0.7221], ["Zr", 0.0692, 0.4695, 0.0495], ["Zr", 0.9128, 0.1681, 0.8844], ["Si", 0.109, 0.8125, 0.4252], ["O", 0.8766, 0.5219, 0.0448], ["N", 0.5856, 0.7687, 0.327], ["N", 0.4361, 0.6688, 0.0284], ["O", 0.3932, 0.2801, 0.5994], ["O", 0.5016, 0.8849, 0.9036], ["O", 0.5435, 0.5257, 0.4352], ["O", 0.086, 0.0547, 0.6349], ["Zr", 0.7894, 0.5168, 0.89], ["N", 0.2628, 0.1717, 0.345], ["O", 0.6128, 0.1201, 0.3672], ["N", 0.5368, 0.2682, 0.77], ["N", 0.2478, 0.7133, 0.1403], ["O", 0.9924, 0.8458, 0.4944], ["Zr", 0.146, 0.0888, 0.436], ["Si", 0.4193, 0.9834, 0.5774], ["O", 0.0614, 0.3449, 0.1555], ["O", 0.4682, 0.2962, 0.3719], ["O", 0.3543, 0.6692, 0.6553], ["Zr", 0.3151, 0.3038, 0.4513], ["Si", 0.8771, 0.522, 0.5973], ["O", 0.8985, 0.3637, 0.8631], ["O", 0.1735, 0.2364, 0.5641], ["Si", 0.4184, 0.5544, 0.3791], ["Si", 0.2949, 0.629, 0.0324], ["O", 0.0688, 0.8555, 0.1389], ["Si", 0.1127, 0.7353, 0.1853], ["Si", 0.6285, 0.9213, 0.9395], ["Zr", 0.3013, 0.0615, 0.2093], ["O", 0.7203, 0.9229, 0.2651], ["O", 0.0245, 0.0406, 0.9214], ["O", 0.1646, 0.9284, 0.3771], ["O", 0.7189, 0.9193, 0.8326], ["Si", 0.8741, 0.7846, 0.5357], ["O", 0.7438, 0.1832, 0.8836], ["O", 0.8948, 0.2962, 0.2921], ["Si", 0.5183, 0.608, 0.9287], ["Si", 0.5318, 0.4162, 0.7884], ["N", 0.4061, 0.9125, 0.232], ["N", 0.953, 0.854, 0.7932], ["O", 0.4643, 0.4822, 0.8908], ["Si", 0.01, 0.3895, 0.7793], ["Si", 0.8218, 0.401, 0.3445], ["O", 0.936, 0.1884, 0.0719], ["Si", 0.8766, 0.6027, 0.1643], ["Si", 0.8079, 0.8285, 0.0803], ["N", 0.2094, 0.0809, 0.064], ["Si", 0.6327, 0.2579, 0.8833], ["O", 0.1897, 0.7399, 0.5111], ["O", 0.2551, 0.9323, 0.8967], ["O", 0.6096, 0.2722, 0.5432], ["O", 0.8795, 0.6291, 0.8077], ["O", 0.0386, 0.253, 0.7518], ["O", 0.5583, 0.7102, 0.5755], ["N", 0.1016, 0.4605, 0.8658], ["O", 0.6877, 0.3476, 0.3559], ["O", 0.3164, 0.4747, 0.4266], ["Si", 0.5933, 0.2503, 0.3957], ["Si", 0.2674, 0.0738, 0.9303], ["N", 0.5293, 0.4956, 0.6703], ["O", 0.6606, 0.3964, 0.8606], ["O", 0.5108, 0.0836, 0.6152], ["O", 0.4157, 0.8968, 0.6845], ["O", 0.7926, 0.766, 0.4256], ["Si", 0.9426, 0.7358, 0.87], ["O", 0.8669, 0.9506, 0.0847], ["Si", 0.9846, 0.234, 0.2012], ["Si", 0.5079, 0.2187, 0.6373], ["O", 0.1487, 0.6083, 0.6966], ["Si", 0.5137, 0.7655, 0.4538], ["N", 0.8291, 0.455, 0.478], ["Si", 0.505, 0.1283, 0.033], ["O", 0.0893, 0.7249, 0.3216], ["O", 0.2695, 0.6454, 0.8888], ["N", 0.8064, 0.7278, 0.1925], ["O", 0.9083, 0.6566, 0.579], ["Si", 0.8337, 0.928, 0.7506], ["O", 0.2312, 0.5073, 0.0566], ["O", 0.8367, 0.5101, 0.2586], ["Zr", 0.5579, 0.9704, 0.2982], ["O", 0.7592, 0.5057, 0.6738], ["O", 0.8742, 0.7478, 0.9884], ["O", 0.9799, 0.4525, 0.6605], ["N", 0.0428, 0.1153, 0.2627], ["Zr", 0.6536, 0.4505, 0.536], ["O", 0.4638, 0.1215, 0.1647], ["N", 0.2139, 0.1219, 0.8019], ["Si", 0.4889, 0.6339, 0.6707], ["O", 0.6747, 0.8345, 0.0375], ["O", 0.3978, 0.6951, 0.4146], ["Si", 0.1477, 0.5939, 0.8338], ["O", 0.8753, 0.0603, 0.7515], ["O", 0.6538, 0.6003, 0.9487], ["O", 0.6099, 0.0406, 0.0086], ["Zr", 0.4233, 0.7381, 0.2013], ["O", 0.5618, 0.2519, 0.0015], ["O", 0.067, 0.6833, 0.9056], ["Zr", 0.029, 0.0199, 0.1057], ["O", 0.505, 0.6825, 0.8036]]}, "structure_after_r2scan": {"lattice_angstrom": [[11.868, 0.095, 0.08], [0.095, 11.682, 0.141], [0.08, 0.141, 11.392]], "sites_fractional": [["O", 0.8141, 0.8781, 0.6204], ["Si", 0.1466, 0.1749, 0.6905], ["Si", 0.7282, 0.7929, 0.3011], ["O", 0.0208, 0.6207, 0.1543], ["O", 0.3986, 0.1095, 0.9502], ["O", 0.3037, 0.0305, 0.5317], ["Zr", 0.3728, 0.8166, 0.8371], ["Zr", 0.1124, 0.9549, 0.7866], ["O", 0.432, 0.563, 0.2374], ["Si", 0.2289, 0.7135, 0.6367], ["O", 0.4902, 0.9058, 0.4724], ["O", 0.2109, 0.8143, 0.7311], ["Zr", 0.068, 0.4693, 0.05], ["Zr", 0.9121, 0.1702, 0.8852], ["Si", 0.1155, 0.8225, 0.4195], ["O", 0.8803, 0.5278, 0.0374], ["N", 0.5878, 0.769, 0.3225], ["N", 0.4283, 0.6732, 0.0193], ["O", 0.3924, 0.276, 0.6063], ["O", 0.5076, 0.8841, 0.8982], ["O", 0.5433, 0.5196, 0.4351], ["O", 0.0885, 0.0574, 0.6375], ["Zr", 0.7867, 0.5181, 0.881], ["N", 0.2558, 0.1758, 0.3441], ["O", 0.6152, 0.1161, 0.3686], ["N", 0.5395, 0.263, 0.7781], ["N", 0.2437, 0.7117, 0.1353], ["O", 0.997, 0.8514, 0.4877], ["Zr", 0.1395, 0.0964, 0.437], ["Si", 0.4182, 0.9799, 0.5795], ["O", 0.0593, 0.3448, 0.1613], ["O", 0.4692, 0.2899, 0.372], ["O", 0.3547, 0.6582, 0.6462], ["Zr", 0.3176, 0.3009, 0.4522], ["Si", 0.8738, 0.5265, 0.5947], ["O", 0.8973, 0.3651, 0.8603], ["O", 0.1743, 0.2401, 0.5643], ["Si", 0.4215, 0.5499, 0.3762], ["Si", 0.2916, 0.6231, 0.0299], ["O", 0.0625, 0.8529, 0.1364], ["Si", 0.1103, 0.7324, 0.1831], ["Si", 0.6306, 0.9225, 0.9349], ["Zr", 0.2948, 0.0497, 0.2205], ["O", 0.7158, 0.9261, 0.2543], ["O", 0.0263, 0.0434, 0.9229], ["O", 0.1691, 0.9386, 0.3622], ["O", 0.7227, 0.928, 0.8275], ["Si", 0.8784, 0.7922, 0.5301], ["O", 0.7461, 0.1817, 0.8997], ["O", 0.889, 0.2967, 0.2945], ["Si", 0.5178, 0.6046, 0.929], ["Si", 0.5329, 0.4106, 0.796], ["N", 0.4049, 0.9057, 0.234], ["N", 0.9587, 0.8609, 0.7897], ["O", 0.4658, 0.4778, 0.8998], ["Si", 0.0096, 0.3907, 0.7768], ["Si", 0.8158, 0.4025, 0.3431], ["O", 0.9375, 0.1918, 0.0742], ["Si", 0.8761, 0.6063, 0.1589], ["Si", 0.811, 0.8354, 0.0779], ["N", 0.2061, 0.0756, 0.073], ["Si", 0.6342, 0.2537, 0.8939], ["O", 0.2021, 0.7624, 0.5102], ["O", 0.259, 0.9311, 0.9054], ["O", 0.6071, 0.2663, 0.5475], ["O", 0.8773, 0.6374, 0.805], ["O", 0.0409, 0.254, 0.7537], ["O", 0.5579, 0.7058, 0.5713], ["N", 0.1006, 0.4588, 0.8621], ["O", 0.6859, 0.346, 0.3583], ["O", 0.3197, 0.473, 0.4264], ["Si", 0.5938, 0.2461, 0.3976], ["Si", 0.2672, 0.0726, 0.9365], ["N", 0.531, 0.491, 0.6738], ["O", 0.6605, 0.3919, 0.8674], ["O", 0.507, 0.0777, 0.6226], ["O", 0.413, 0.8859, 0.6847], ["O", 0.7934, 0.7792, 0.4232], ["Si", 0.9452, 0.7385, 0.8659], ["O", 0.8659, 0.9586, 0.08], ["Si", 0.9807, 0.2354, 0.2054], ["Si", 0.5059, 0.213, 0.6445], ["O", 0.1486, 0.612, 0.6866], ["Si", 0.513, 0.7651, 0.4486], ["N", 0.8231, 0.4564, 0.4784], ["Si", 0.5005, 0.1253, 0.0402], ["O", 0.0967, 0.7262, 0.3245], ["O", 0.2671, 0.6367, 0.8835], ["N", 0.8092, 0.7318, 0.1916], ["O", 0.9062, 0.6602, 0.5718], ["Si", 0.8396, 0.9366, 0.7471], ["O", 0.228, 0.5033, 0.0597], ["O", 0.8301, 0.5111, 0.2528], ["Zr", 0.5568, 0.9729, 0.2915], ["O", 0.7605, 0.5081, 0.6799], ["O", 0.8829, 0.7545, 0.9895], ["O", 0.9785, 0.4552, 0.6547], ["N", 0.0355, 0.1158, 0.2713], ["Zr", 0.6521, 0.4451, 0.5388], ["O", 0.4618, 0.1109, 0.1762], ["N", 0.2166, 0.1195, 0.8043], ["Si", 0.4871, 0.6288, 0.6676], ["O", 0.681, 0.8343, 0.0324], ["O", 0.4012, 0.6929, 0.4071], ["Si", 0.1467, 0.5916, 0.8272], ["O", 0.8744, 0.0701, 0.7486], ["O", 0.6515, 0.5983, 0.9487], ["O", 0.6031, 0.0369, 0.01], ["Zr", 0.4158, 0.7368, 0.199], ["O", 0.5591, 0.2483, 0.0137], ["O", 0.0668, 0.6804, 0.9012], ["Zr", 0.0265, 0.0201, 0.1104], ["O", 0.503, 0.6785, 0.8003]]}, "run_times": ["r²SCAN and HSE06 on the channel in our DFT code, 2 runs (3 to 12 atoms): 24 to 45 s each on 16 vCPUs (AMD EPYC, Intel Xeon).", "melt, quench and vibrations of the glass with PET-MAD, 6 runs (113 atoms): 938 to 1,040 s each on 4 vCPUs (Intel Xeon).", "r²SCAN relaxation of the glass in our DFT code, 6 runs (113 atoms): 189 to 367 s each on 16 vCPUs (AMD EPYC).", "levels of the glass in our DFT code, once with HSE06 and twice with dielectric-dependent PBE0, 6 runs (113 atoms): 261 to 456 s each on 16 vCPUs (AMD EPYC, Intel Xeon).", "melt and quench of the film with PET-MAD, 16 runs (144 atoms): 1,112 to 2,999 s each on 4 vCPUs (AMD EPYC, Intel Xeon).", "relaxation of the sheet on the film with PET-MAD and D3, 16 runs (180 atoms): 383 to 967 s each on 4 vCPUs (AMD EPYC, Intel Xeon).", "r²SCAN+rVV10 relaxation of the stack in our DFT code, 16 runs (180 atoms): 77 to 222 s each on 16 vCPUs (AMD EPYC, Intel Xeon)."]}